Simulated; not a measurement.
{"formula": "LaY2Mg3", "space_group": "P4/mmm", "property": "electric field gradients and quadrupole couplings", "method": {"name": "r²SCAN", "program": "dft", "known_error": "In our tests on 74 crystals, none a known magnet or with a U, 83 quadrupole couplings lay typically 10% from the measured ones, but small ones can be far off, and in four salts with nearly degenerate d orbitals Fe's Mössbauer splittings were mostly 1.6 to 3 times too large."}, "notes": ["The gradients are for atoms at rest. Vzz is the tensor's principal value of largest size. A coupling is the size of eQVzz/h, for the isotope's tabulated quadrupole moment Q (Stone, IAEA, INDC(NDS)-0833, 2021). A site's number counts its element's sites in the structure's order.", "The gradients are those of the magnetic state, whose order, uneven filling of the orbitals or slight distortion can give a site a gradient or an asymmetry that the structure's symmetry forbids. Where it makes a site's atoms differ, the largest is given. An NQR line leaves out the hyperfine field of that order, which would split it."], "caution": "Some of these results are doubtful; see the notes after them.", "values": {"sites": {"La": {"Vzz_1e21_V_per_m2": -7.25, "asymmetry": 0.0, "Vzz_axis": "along c", "isotope": "139La", "quadrupole_coupling_size_MHz": 36.1, "highest_NQR_line_MHz": 7.74}, "Y": {"Vzz_1e21_V_per_m2": 0.31, "asymmetry": 0.0}, "Mg1": {"Vzz_1e21_V_per_m2": -0.18, "asymmetry": 0.0, "isotope": "25Mg", "quadrupole_coupling_size_MHz": 0.879, "highest_NQR_line_MHz": 0.264}, "Mg2": {"Vzz_1e21_V_per_m2": -0.02}}}, "structure": {"cell": {"a": 3.822, "c": 11.899}, "sites": [["La", "1a", 0, 0, 0], ["Y", "2g", 0, 0, 0.3395], ["Mg", "1d", 0.5, 0.5, 0.5], ["Mg", "2h", 0.5, 0.5, 0.1813]], "relaxed_in": "r²SCAN", "starting_structure": "a calculated one from the Alexandria database"}, "ground_state": {"method": "r²SCAN", "program": "dft", "energy_above_hull_meV_per_atom": 9, "magnetic_order": "ferrimagnetic", "kind_of_order_is_decided_in_this_method": false}, "notes_on_the_results": {"notes": ["At Y, Mg1 and Mg2, a coarser mesh of k-points may change the gradient by up to a quarter, or by 0.04 × 10²¹ V/m² where it is small.", "At Mg2 the asymmetry comes out as 0.00, and 25Mg's coupling and highest NQR line as 0.117 and 0.035 MHz. Only Vzz is given as a value, and it shows only that the gradient is near zero, since in a metal so small a one may be mostly the k-mesh's noise.", "The remaining notes are on the crystal's structure and ground state.", "The magnetic order is undecided, since the lowest states are too close to rank with confidence. DFT often gives a metal weak moments that the real one lacks, so this one's may not be real."]}, "run_times": {"this_property": ["r²SCAN single point with electric field gradients, 2 runs (6 atoms, spin-polarised): 36 s (1,152 k-points) and 46 s (2,250 k-points) on 16 vCPUs (AMD EPYC)."]}}